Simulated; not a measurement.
{"formula": "Hg2NiF8", "space_group": "C2/m", "property": "spin–orbit splittings at the band edges", "method": {"name": "r²SCAN with spin–orbit coupling", "program": "dft", "known_error": "In our tests on 11 semiconductors with no atom heavier than tellurium, r²SCAN's split-off energies were typically 5% under the measured ones (in Carrier and Wei, arXiv:cond-mat/0403409), while its gaps are usually too narrow, and its spin splittings have had only one test against measurement (Sakano et al., arXiv:1205.3005)."}, "notes": ["The bands, and so the gap, were made self-consistent with spin–orbit coupling, with no atom moved.", "The crystal has an inversion, which with time reversal keeps every level twofold, so no band's spins are split.", "Coordinates of k are in the reciprocal axes of the conventional cell.", "The remaining notes are on the crystal's structure and ground state.", "In a compound of low-spin Fe, Co or Ni without moments, the gap in r²SCAN+U+rVV10 can be too wide as well as too narrow."], "caution": "The crystal's structure or ground state is in some doubt; see the notes after the results.", "values": {"r²SCAN_gap_without_the_coupling_eV": 1.2, "r²SCAN_gap_with_the_coupling_eV": 1.12, "valence_top_at": "near k = (0.67, 0, 0.33)", "conduction_bottom_at": "near k = (0.46, 0.01, −0.25)", "valence_spin_splitting_meV": 0, "valence_spin_splitting_coefficient_α_eV_Å": 0, "conduction_spin_splitting_meV": 0, "conduction_spin_splitting_coefficient_α_eV_Å": 0}, "structure": {"cell": {"a": 9.195, "b": 7.184, "c": 4.49, "beta": 108.94}, "sites": [["Hg", "4i", 0.3363, 0, 0.6451], ["Ni", "2a", 0, 0, 0], ["F", "4i", 0.1156, 0, 0.7529], ["F", "4i", 0.4056, 0, 0.1968], ["F", "8j", 0.1245, 0.1725, 0.2399]], "relaxed_in": "r²SCAN+U+rVV10 (U = 2.4 eV on Ni)", "starting_structure": "a calculated one from the Alexandria database"}, "ground_state": {"method": "r²SCAN+U+rVV10", "program": "dft", "energy_above_hull_meV_per_atom": 11, "magnetic_order": "none"}, "notes_on_the_results": {"notes": ["Without the coupling, neither edge is a threefold level that lies clear of the other bands, so no split-off energy is given.", "The remaining notes are on the crystal's structure and ground state.", "The crystal's relaxation moved far from the starting structure.", "The crystal's strongest bonds, judged by their lengths, formed layers before its relaxation, and now form a three-dimensional network."]}, "run_times": {"this_property": ["r²SCAN single point, 2 runs (11 atoms): 5 s (75 k-points) and 11 s (288 k-points) on 4 vCPUs (AMD EPYC).", "r²SCAN single point with band energies (11 atoms, 75 k-points, bands at 133 k-points): 5 s on 16 vCPUs (AMD EPYC).", "r²SCAN single point with band energies, 2 runs (11 atoms, 75 k-points): 6 s (bands at 30 k-points) and 7 s (bands at 64 k-points) on 4 vCPUs (AMD EPYC).", "r²SCAN+SOC single point with band energies (11 atoms, 75 k-points, with a search for the band edges over many further k-points): 6 s on 16 vCPUs (AMD EPYC).", "Together these used 4.9 vCPU-minutes."]}}